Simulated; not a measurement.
{"formula": "CsK2Sb", "space_group": "Fm-3m", "property": "Seebeck coefficient against doping and temperature", "of": {"carriers": "electrons"}, "method": {"name": "Boltzmann equation at a constant relaxation time, on HSE06's bands with spin–orbit coupling, as our own script fitted them to its levels and r²SCAN's", "program": "The DFT code and BoltzTraP2 26.3.1", "known_error": "In our only tests with gaps over 1 eV in r²SCAN, on three oxides and TiCoSb, whose gaps reach 2.2 eV, it fell short of all 14 measured coefficients, typically by a third."}, "notes": ["BoltzTraP2 interpolated the bands from 63 k-points that symmetry leaves distinct, and misses further points near the edges by about 1 meV.", "Each mass is that of one parabolic band with as many electrons and the same conductivity or Seebeck coefficient.", "While one sign of carrier conducts, the coefficient depends on how the relaxation time changes with energy, and not on its length. The second set of values has scattering in proportion to the density of states, which in doped crystals missed measurements by more, nearly always falling short, and sometimes had the wrong sign.", "Doping only moves the Fermi level in the static crystal's bands, which is crude at 10²¹ per cm³. Phonon drag and polarons are left out, and whether the crystal can be so doped or so heated isn't calculated.", "The remaining notes are on the crystal's structure and ground state.", "The gap in r²SCAN+rVV10 is typically 20 to 30% too narrow, by our tests.", "With spin–orbit coupling a gap in r²SCAN+rVV10 is usually too narrow, so it needn't be nearer the real one than the gap without."], "caution": "Some of these results are doubtful; see the notes after them.", "values": {"net_doping_per_cm3": [1e+18, 1e+19, 1e+20, 1e+21], "seebeck_coefficient_microvolt_per_K": {"300 K": [-265, -106, -80, null], "600 K": [-398, -227, -140, null], "900 K": [-515, -329, -190, null]}, "seebeck_coefficient_with_scattering_by_density_of_states_microvolt_per_K": {"300 K": [-211, -58, 18, null], "600 K": [-299, -117, 3, null], "900 K": [-372, -181, -37, null]}, "conductivity_over_relaxation_time_1e18_per_ohm_m_s": {"300 K": [0.16, 1.5, 10, null], "600 K": [0.14, 1.3, 9.6, null], "900 K": [0.11, 1.1, 9.0, null]}, "undoped_seebeck_coefficient_microvolt_per_K": {"900 K": -664}, "undoped_seebeck_coefficient_with_scattering_by_density_of_states_microvolt_per_K": {"900 K": -845}, "undoped_conductivity_over_relaxation_time_1e18_per_ohm_m_s": {"900 K": 0.00049}, "undoped_carriers_of_each_sign_per_cm3": {"900 K": 3700000000000000.0}, "fermi_level_above_the_conduction_band_bottom_eV": {"300 K": [-0.01, 0.09, 0.26, null], "600 K": [-0.09, 0.05, 0.23, null], "900 K": [-0.22, -0.03, 0.19, null]}, "conductivity_mass_in_electron_masses": {"300 K": [0.17, 0.19, 0.28, null], "600 K": [0.2, 0.22, 0.29, null], "900 K": [0.25, 0.26, 0.31, null]}, "seebeck_mass_in_electron_masses": {"300 K": [0.16, 0.18, 0.6, null], "600 K": [0.24, 0.28, 0.6, null], "900 K": [0.39, 0.43, 0.64, null]}, "highest_power_factor_over_relaxation_time_1e10_W_per_m_K2_s": {"300 K": 7.2, "600 K": 23, "900 K": 43}, "doping_at_that_power_factor_per_cm3": {"300 K": 2e+20, "600 K": 3e+20, "900 K": 4e+20}, "seebeck_coefficient_at_that_power_factor_microvolt_per_K": {"300 K": -65, "600 K": -99, "900 K": -117}, "with_a_coefficient_of_at_least_100_microvolt_per_K": {"highest_power_factor_over_relaxation_time_1e10_W_per_m_K2_s": {"300 K": 1.7, "600 K": 23}, "doping_at_that_power_factor_per_cm3": {"300 K": 1e+19, "600 K": 3e+20}, "seebeck_coefficient_at_that_power_factor_microvolt_per_K": {"300 K": -101, "600 K": -101}}, "gap_of_these_bands_eV": 1.6}, "structure": {"cell": {"a": 8.547}, "sites": [["Cs", "4a", 0, 0, 0], ["K", "8c", 0.25, 0.25, 0.25], ["Sb", "4b", 0.5, 0.5, 0.5]], "relaxed_in": "r²SCAN+rVV10", "starting_structure": "a calculated one from the Materials Project"}, "ground_state": {"method": "r²SCAN+rVV10", "program": "dft", "energy_above_hull_meV_per_atom": 0, "magnetic_order": "none"}, "notes_on_the_results": {"notes": ["The bands are r²SCAN's, corrected by a fit to HSE06's own levels at 52 k-points. Near the edges the fit misses a point that is left out of it by about 1 meV, on average.", "The bands have a gap of 1.60 eV, against a gap of 1.60 eV in r²SCAN with spin–orbit coupling.", "Within 0.3 eV of their bottom, the conduction bands have minima at Γ (one valley) and at X (3 valleys, 0.21 eV higher). Valleys with a barrier of under 15 meV between them count as one.", "The undoped values hang on the gap, and the coefficient above all on the assumption that electrons and holes have the same relaxation time. At 900 K they hold only for a perfect crystal, since a real one's defects can outnumber so few carriers. At 900 K the coefficient can be tens of μV/K off, since the sums count no state over 18 kT from the Fermi level. At 300 and 600 K the gap is too wide for the sums to give them.", "A null Seebeck coefficient at one doping is where the Fermi level would lie over 0.5 eV beyond the gap, which wasn't calculated.", "The highest power factor is sought among the dopings of 10¹⁷ to 10²¹ per cm³ that give the coefficient the carriers' own sign, and leave the Fermi level within 0.5 eV of the gap. At 300 and 600 K its coefficient is under 100 μV/K in size, so the carriers' own conduction of heat would leave a poor thermoelectric."]}, "run_times": {"this_property": ["r²SCAN single point, 2 runs (4 atoms): 3 s (4×4×4 k-mesh) and 3 s (6×6×6 k-mesh) on 4 vCPUs (AMD EPYC).", "r²SCAN single point with band energies, 2 runs (4 atoms, 4×4×4 k-mesh): 3 s (bands at 11 k-points) and 4 s (bands at 32 k-points) on 4 vCPUs (AMD EPYC).", "r²SCAN+SOC single point with band energies, 5 runs (4 atoms, 4×4×4 k-mesh): from 7 s (bands at 4 k-points) to 25 s (bands at 49 k-points) on 4 vCPUs, summing to 73 s.", "Gaussian-process model of a hybrid's correction to the bands, 3 runs: 1 s each on 4 vCPUs (AMD EPYC), summing to 3 s.", "HSE06+SOC single point with band energies, 2 runs (4 atoms, 3×3×3 k-mesh, light settings): 23 s (bands at 20 k-points) and 39 s (bands at 28 k-points) on 16 vCPUs (AMD EPYC).", "BoltzTraP2, band interpolation and Boltzmann transport (4 atoms, 6 bands, 63 irreducible k-points): 8 s on 4 vCPUs (AMD EPYC).", "BoltzTraP2, band interpolation and search for valleys (4 atoms, 6 bands, 63 irreducible k-points): 6 s on 4 vCPUs (AMD EPYC).", "Together these used 23 vCPU-minutes."]}}